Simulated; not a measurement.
{"formula": "K3Cu2MnCl9", "space_group": "P-3m1", "property": "magnetic ground state among collinear orders", "method": {"name": "r²SCAN+U (U = 1.7 eV on Mn)", "program": "dft", "known_error": "On oxides and halides with a U in our tests, it told rightly whether a magnet has a net moment or is an antiferromagnet in 158 of 184, missed measured ordered moments by 0.3 μB on average, and gave an order to 10 of 11 that really have none. Its competing phases and elements may have used any of our builds. Put on one zero, their energies agreed within 0.13 meV per atom in nine of ten, but about one magnetic run in fifty ended in another state."}, "notes": ["The moments are spins alone, and a site's is that within a sphere whose radius is about 0.4 of its atom's shortest bond.", "A label such as Cl1 counts that element's sites, in the structure's order.", "The polarisation is averaged over about 0.1 eV.", "r²SCAN binds monovalent Cu in halides too weakly against divalent Cu and the metal, by 0.3 to 0.5 eV for each Cu atom in our tests against measurement. So it makes the real CuCl, CuBr and CuI unstable, and halides with less Cu too stable."], "caution": "Some of these results are doubtful; see the notes after them.", "values": {"magnetic_order": "ferrimagnetic", "kind_of_order_is_decided_in_this_method": true, "net_moment_μB_per_formula_unit": 3.0, "magnetisation_T": 0.1, "site_moments_μB": {"Cu": -0.51, "Mn": 4.26, "Cl1": -0.1, "Cl2": -0.04}, "spin_polarisation_at_fermi_level_percent": 100, "whole_band_gap_of_the_insulating_spin_eV": 3.86, "list_of_orders": [{"order": "parallel spins on Mn with Cu opposed", "energy_meV_per_magnetic_atom": 0}, {"order": "spins opposed in none of the Mn–Mn pairs at 6.89 Å and half at 8.44 Å", "energy_meV_per_magnetic_atom": 12.7}, {"order": "spins opposed in none of the Mn–Mn pairs at 6.89 Å and all at 8.44 Å (0.3 μB on Cu)", "energy_meV_per_magnetic_atom": 20}, {"order": "spins opposed in 2/3 of the Mn–Mn pairs at 6.89 Å and none at 8.44 Å (0.3 μB on Cu)", "energy_meV_per_magnetic_atom": 38}]}, "structure": {"cell": {"a": 6.89, "c": 8.438}, "sites": [["K", "1a", 0, 0, 0], ["K", "2d", "1/3", "2/3", 0.3276], ["Cu", "2d", "1/3", "2/3", 0.8397], ["Mn", "1b", 0, 0, 0.5], ["Cl", "3e", 0.5, 0, 0], ["Cl", "6i", 0.1684, 0.8316, 0.6687]], "relaxed_in": "r²SCAN+U (U = 1.7 eV on Mn)", "starting_structure": "a calculated one from the Alexandria database"}, "ground_state": {"method": "r²SCAN+U", "program": "dft", "energy_above_hull_meV_per_atom": 27}, "notes_on_the_results": {"notes": ["By their coarse meshes of k-points, the list's energies can be several meV off.", "Spins are parallel out to 4.81 Å, and opposed in all of the Cu–Mn pairs at 4.90 Å and in all at 6.85 Å. The pairs that Cl bridges at over 140° are Cu–Cl–Cu at 4.81 Å (180°), all parallel; and Cu–Cl–Mn at 4.90 Å (179°), all opposed.", "This is the lowest state found from eight collinear starts. The list's distances and energies, per Cu or Mn atom, are from rougher runs with fewer k-points, on the structure relaxed from parallel spins. With the full k-points, and relaxed only where that promised a gain, the best other state of short period whose large spins aren't parallel (spins opposed in none of the pairs at 6.89 Å and all at 8.44 Å) lies 25 meV per Cu or Mn atom higher. An order that turns over less often, as with two layers up and two down, or unevenly, as with one spin in four, lies closer to parallel spins, at +9.7 meV per Cu or Mn atom with the full k-points, but isn't counted as the best other state. The list leaves out further states, from +45 up.", "The electrons with a U may settle in several states, and this is the lowest that a search found in this cell.", "The ground state's Fermi level lies about 1.0 eV below a gap of about 2.1 eV, with 2 holes between them for every 15 atoms. It is a half-metal, with its gap in the minority spin.", "The crystal comes out as a metal with its U, which suits insulators: a U favours moments, and an order of charges or orbitals that would open a gap can be missed."]}}